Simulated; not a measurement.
{"subject": "Diffusion of As along the Σ9 (114)[1-10] symmetric tilt boundary of Mo (bcc)", "series": ["Solutes and the host's own atoms diffusing along the Σ9 (114)[1-10] symmetric tilt boundary of Mo (bcc), in which the moving element changes", "Diffusion of As along grain boundaries of Mo (bcc), in which the boundary changes", "Diffusion of As along the Σ9 (114)[1-10] symmetric tilt boundary of metals, in which the host changes"], "method": "Plane-wave PAW r²SCAN, at a cutoff of 450 eV, with no spin–orbit coupling, zero-point energy, tunnelling or entropy. The periodic cell has 144 sites and one defect, 8.9 Å from its images. Its size is fixed, as are the atoms at its second boundary, 13.6 Å away. The perfect crystal's cell has 128 sites, and meshes that are about as dense. A learned potential proposed the defect's forms and the hops between them, some of several atoms at once, within about 4.5 Å of the boundary. An optimiser of ours then relaxed on r²SCAN's forces the forms that might be lowest, and the forms and saddles of the lowest routes, aiming at 0.03 eV/Å, on 5 k-points and with a Gaussian smearing of 0.25 eV. Those runs had no spin. It passed by those of the host's hops that the potential, corrected by the case's DFT results, put about 0.3 eV or more under their route's top. Hops in which atoms pass from site to site in a ring round the cell were left out. Each relaxed hop was traced from end to end, in steps that move no atom by more than about 1 Å, so a short one may have no points but its ends and its top. No frequencies were calculated. Each energy is a single point on 24 k-points, with a search for lower electronic states, extrapolated from a smearing of 0.15 eV. There the program solves a few k-points and interpolates to the rest, and the search's trials take a coarser mesh. The other methods are such single points on r²SCAN's deciding structures, on 24 k-points, scaled to their own volume of Mo: PBEsol (300 eV, lengths × 0.9932) and RPBE (300 eV, lengths × 1.008). Lengths, charges and moments are r²SCAN's. A route is a chain of hops that carries As on without end, at least partly along the named direction, and its migration barrier is its highest point over that defect's lowest form. A guest and its vacancy or extra atom travel together, within about half the cell's width, so routes on which they part are left out. Each activation energy counts from the lowest state in its own cell, so where the boundary binds the mover it can have a higher one than the crystal and still carry more. An activation energy adds the cost of forming that defect from the lowest state of As in the same cell, with the host's atoms taken from or given to the perfect crystal.", "known_errors": "In random cases without a gap, a second search, twice as hard and on another potential, changed the easiest direction's value by 0.03 eV on average (2% of the mean value), and by over 0.1 eV in 4 of 32, and the other direction's by 0.02 eV on average (1% of the mean value), and by over 0.1 eV in 3 of 32. In tests, mostly of metals' grain boundaries, a new search in a cell of about twice the area changed the easiest direction's value by 0.15 eV on average (8% of the mean value), and by over 0.1 eV in 7 of 12, and the other direction's by 0.13 eV on average (6% of the mean value), and by over 0.1 eV in 3 of 11. One ordered boundary or interface at 0 K isn't a real one, which is more disordered and has many routes.", "lab_check": "This sort missed its lab check, of activation energies in metals. Differences between guests in one metal were off by 0.41 eV, or 148% of their measured size. Differences between metals' self-diffusion were off by 0.50 eV, or 54% of their measured size. Most guests' measurements are of the triple product, which includes segregation, and were compared with the route's top over the guest in the perfect crystal. The median of three of our higher-energy boundaries stood for a polycrystal. Each was taken in its easiest direction, though a real polycrystal needs the harder ones too.", "clean_boundary": {"method": "r²SCAN", "crystal": "bcc", "sigma": 9, "disorientation_deg": 38.94, "energy_J_m2": 2.092, "excess_volume_A": 0.28, "work_of_separation_J_m2": 4.62, "roomiest_hole_radius_A": 2.16, "roomiest_hole_radius_in_the_bulk_A": 1.76, "repeat_in_coincidence_cells": 1, "found_by": "A search of 4,079 trials on interatomic potentials, ranked by the learned PET-MAD, varied the grains' slide, the boundary's number of atoms and its repeat, at the crystal's composition. r²SCAN relaxed the lowest candidates, and this is the lowest of those that ended soundly, or the simplest that ties with it."}, "in_the_perfect_crystal": [{"defect": "As on a site", "searched": {"PET-MAD": {"starts": 5, "forms": 1}, "r²SCAN": {"forms": 1}}, "forms": [{"form": "A", "As": {"neighbours_A": {"Mo": [2.74, 2.75, 2.75, 2.75, 2.75, 2.75, 2.75, 2.75, 3.14, 3.14, 3.14, 3.14, 3.14, 3.15]}, "next_atom_beyond_those_A": 4.46, "Voronoi_volume_A3": 15.9, "from_the_nearest_Mo_site_A": 0.0, "Bader_charge_e": -0.84}, "over_the_lowest_form_eV": {"r²SCAN": 0.0}}], "lowest_form_over_the_lowest_state_of_As_here_eV": {"r²SCAN": 0.0, "PBEsol": 0.0, "RPBE": 0.0}}, {"defect": "As in place of Mo, with one Mo vacancy", "searched": {"PET-MAD": {"starts": 25, "forms": 5, "paths": 11}, "r²SCAN": {"forms": 2, "paths": 2}}, "forms": [{"form": "A", "As": {"neighbours_A": {"Mo": [2.68, 2.68, 2.68, 2.83, 2.83, 2.83, 2.95, 2.98, 2.98, 2.98, 3.29, 3.29, 3.29]}, "next_atom_beyond_those_A": 4.25, "Voronoi_volume_A3": 17.8, "from_the_nearest_Mo_site_A": 0.25, "Bader_charge_e": -0.81}, "emptiest_Mo_site_before_it_was_emptied": {"neighbours_A": {"Mo": [2.73, 2.73, 2.73, 2.73, 2.73, 2.73, 2.73, 2.73, 3.15, 3.15, 3.15, 3.15, 3.15, 3.15]}, "next_atom_beyond_those_A": 4.46, "Voronoi_volume_A3": 15.6}, "nearest_atom_to_that_site_now_A": 2.48, "As_to_that_A": 2.48, "over_the_lowest_form_eV": {"r²SCAN": 0.0}}, {"form": "B", "As": {"neighbours_A": {"Mo": [2.71, 2.71, 2.71, 2.71, 2.78, 2.78, 2.78, 2.78, 3.13, 3.13, 3.13, 3.13, 3.22]}, "next_atom_beyond_those_A": 4.39, "Voronoi_volume_A3": 16.2, "from_the_nearest_Mo_site_A": 0.07, "Bader_charge_e": -0.89}, "emptiest_Mo_site_before_it_was_emptied": {"neighbours_A": {"Mo": [2.73, 2.73, 2.73, 2.73, 2.73, 2.73, 2.73, 2.73, 3.15, 3.15, 3.15, 3.15, 3.15, 3.15]}, "next_atom_beyond_those_A": 4.46, "Voronoi_volume_A3": 15.6}, "nearest_atom_to_that_site_now_A": 2.7, "As_to_that_A": 3.08, "over_the_lowest_form_eV": {"r²SCAN": 0.33}}], "lowest_form_over_the_lowest_state_of_As_here_eV": {"r²SCAN": 2.51, "PBEsol": 2.51, "RPBE": 2.27}, "main_hops": [{"hop": 1, "between_forms": ["A", "A"], "atoms_that_move_A": [["As", 2.24]], "As_at_the_top": {"neighbours_A": {"Mo": [2.63, 2.63, 2.63, 2.63, 2.63, 2.63]}, "next_atom_beyond_those_A": 3.43, "Voronoi_volume_A3": 19.2, "Bader_charge_e": -0.67}, "top_over_its_two_ends_eV": {"r²SCAN": [0.37, 0.37]}, "top_over_the_lowest_form_eV": {"r²SCAN": 0.37}}, {"hop": 2, "between_forms": ["A", "B"], "atoms_that_move_A": [["Mo", 2.71]], "Mo_at_the_top": {"neighbours_A": {"As": [2.65], "Mo": [2.66, 2.66, 2.67, 2.69, 2.69]}, "next_atom_beyond_those_A": 3.27, "Voronoi_volume_A3": 19.3, "Bader_charge_e": 0.2}, "top_over_its_two_ends_eV": {"r²SCAN": [1.57, 1.25]}, "top_over_the_lowest_form_eV": {"r²SCAN": 1.57}}], "lowest_route_in_any_direction": {"hops_in_a_repeat": 5, "repeat_A": 2.74, "highest_hop": 2, "migration_barrier_eV": {"r²SCAN": 1.57, "PBEsol": 1.42, "RPBE": 1.38}}}, {"defect": "As as an interstitial, or on a site beside an interstitial Mo atom", "not_calculated": "The learned potential put this defect's forms, and any routes that it found, over 1 eV above another's."}], "at_the_boundary": [{"defect": "As on a site", "searched": {"PET-MAD": {"starts": 28, "forms": 14}, "r²SCAN": {"forms": 2}}, "forms": [{"form": "A", "As": {"height_A": 0.1, "neighbours_A": {"Mo": [2.55, 2.58, 2.61, 2.65, 2.65, 2.66, 2.66, 2.89, 2.93, 3.07, 3.07]}, "next_atom_beyond_those_A": 4.23, "Voronoi_volume_A3": 14.8, "from_the_nearest_Mo_site_A": 0.07, "Bader_charge_e": -1.03}, "over_the_lowest_form_eV": {"r²SCAN": 0.0}}, {"form": "B", "As": {"height_A": 0.11, "neighbours_A": {"Mo": [2.56, 2.57, 2.62, 2.65, 2.65, 2.66, 2.66, 2.91, 2.91, 3.06, 3.06]}, "next_atom_beyond_those_A": 4.24, "Voronoi_volume_A3": 14.7, "from_the_nearest_Mo_site_A": 0.07, "Bader_charge_e": -1.03}, "over_the_lowest_form_eV": {"r²SCAN": 0.01}}], "lowest_form_over_the_lowest_state_of_As_here_eV": {"r²SCAN": 0.0, "PBEsol": 0.0, "RPBE": 0.0}}, {"defect": "As in place of Mo, with one Mo vacancy", "searched": {"PET-MAD": {"starts": 284, "forms": 286, "paths": 460}, "r²SCAN": {"forms": 20, "paths": 10, "further_tops_looked_at": 5}}, "forms": [{"form": "A", "As": {"height_A": 0.11, "neighbours_A": {"Mo": [2.54, 2.58, 2.61, 2.65, 2.65, 2.66, 2.66, 2.79, 2.88, 3.12, 3.12]}, "next_atom_beyond_those_A": 4.19, "Voronoi_volume_A3": 14.7, "from_the_nearest_Mo_site_A": 0.12, "Bader_charge_e": -0.99}, "emptiest_Mo_site_before_it_was_emptied": {"height_A": 0.08, "neighbours_A": {"Mo": [2.55, 2.6, 2.64, 2.67, 2.67, 2.67, 2.67, 2.96, 2.97, 3.07, 3.07]}, "next_atom_beyond_those_A": 4.21, "Voronoi_volume_A3": 15.1}, "nearest_atom_to_that_site_now_A": 2.18, "As_to_that_A": 4.45, "over_the_lowest_form_eV": {"r²SCAN": 0.0}}, {"form": "B", "As": {"height_A": 0.11, "neighbours_A": {"Mo": [2.57, 2.58, 2.62, 2.62, 2.65, 2.66, 2.66, 2.85, 2.93, 2.98, 2.99]}, "next_atom_beyond_those_A": 4.23, "Voronoi_volume_A3": 14.6, "from_the_nearest_Mo_site_A": 0.08, "Bader_charge_e": -1.02}, "emptiest_Mo_site_before_it_was_emptied": {"height_A": 1.26, "neighbours_A": {"Mo": [2.64, 2.64, 2.67, 2.67, 2.67, 2.67, 2.73, 3.07, 3.14, 3.19, 3.19, 3.38, 3.38]}, "next_atom_beyond_those_A": 4.15, "Voronoi_volume_A3": 16.3}, "nearest_atom_to_that_site_now_A": 1.48, "As_to_that_A": 6.26, "host_atoms_well_off_their_sites": 1, "over_the_lowest_form_eV": {"r²SCAN": 0.09}}, {"form": "C", "As": {"height_A": 0.21, "neighbours_A": {"Mo": [2.54, 2.55, 2.6, 2.6, 2.65, 2.74, 2.75, 2.95, 3.04, 3.18]}, "next_atom_beyond_those_A": 3.96, "Voronoi_volume_A3": 16.2, "from_the_nearest_Mo_site_A": 0.21, "Bader_charge_e": -1.0}, "emptiest_Mo_site_before_it_was_emptied": {"height_A": 1.47, "neighbours_A": {"Mo": [2.63, 2.64, 2.67, 2.67, 2.68, 2.68, 2.73, 2.85, 3.07, 3.17, 3.17, 3.29, 3.29]}, "next_atom_beyond_those_A": 4.32, "Voronoi_volume_A3": 15.7}, "nearest_atom_to_that_site_now_A": 2.4, "As_to_that_A": 2.52, "over_the_lowest_form_eV": {"r²SCAN": 0.17}}, {"form": "D", "As": {"height_A": 1.44, "neighbours_A": {"Mo": [2.58, 2.59, 2.59, 2.66, 2.7, 2.81, 2.83, 2.88, 3.08, 3.18]}, "next_atom_beyond_those_A": 3.5, "Voronoi_volume_A3": 16.7, "from_the_nearest_Mo_site_A": 0.19, "Bader_charge_e": -0.95}, "emptiest_Mo_site_before_it_was_emptied": {"height_A": 0.08, "neighbours_A": {"Mo": [2.55, 2.6, 2.64, 2.67, 2.67, 2.67, 2.67, 2.96, 2.97, 3.07, 3.07]}, "next_atom_beyond_those_A": 4.21, "Voronoi_volume_A3": 15.1}, "nearest_atom_to_that_site_now_A": 2.24, "As_to_that_A": 2.52, "over_the_lowest_form_eV": {"r²SCAN": 0.26}}, {"form": "E", "As": {"height_A": 1.15, "neighbours_A": {"Mo": [2.64, 2.7, 2.7, 2.76, 2.82, 2.83, 2.89, 2.95, 2.95]}, "next_atom_beyond_those_A": 3.39, "Voronoi_volume_A3": 18.2, "from_the_nearest_Mo_site_A": 1.03, "Bader_charge_e": -0.81}, "emptiest_Mo_site_before_it_was_emptied": {"height_A": 1.94, "neighbours_A": {"Mo": [2.55, 2.64, 2.66, 2.7, 2.7, 2.79, 3.1, 3.1, 3.13, 3.19, 3.19, 3.21, 3.21]}, "next_atom_beyond_those_A": 4.03, "Voronoi_volume_A3": 16.7}, "nearest_atom_to_that_site_now_A": 1.72, "As_to_that_A": 1.72, "over_the_lowest_form_eV": {"r²SCAN": 0.48}}, {"form": "F", "As": {"height_A": 1.99, "neighbours_A": {"Mo": [2.49, 2.6, 2.62, 2.7, 2.74, 2.85, 2.99, 3.03, 3.06]}, "next_atom_beyond_those_A": 3.24, "Voronoi_volume_A3": 16.8, "from_the_nearest_Mo_site_A": 0.06, "Bader_charge_e": -0.83}, "emptiest_Mo_site_before_it_was_emptied": {"height_A": 0.08, "neighbours_A": {"Mo": [2.55, 2.6, 2.64, 2.67, 2.67, 2.67, 2.67, 2.96, 2.97, 3.07, 3.07]}, "next_atom_beyond_those_A": 4.21, "Voronoi_volume_A3": 15.1}, "nearest_atom_to_that_site_now_A": 2.15, "As_to_that_A": 4.37, "over_the_lowest_form_eV": {"r²SCAN": 0.96}}, {"form": "G", "As": {"height_A": 1.57, "neighbours_A": {"Mo": [2.51, 2.54, 2.54, 2.64, 2.65, 2.68, 2.89, 2.96, 2.97, 2.97]}, "next_atom_beyond_those_A": 3.8, "Voronoi_volume_A3": 15.7, "from_the_nearest_Mo_site_A": 0.17, "Bader_charge_e": -1.0}, "emptiest_Mo_site_before_it_was_emptied": {"height_A": 1.26, "neighbours_A": {"Mo": [2.64, 2.64, 2.67, 2.67, 2.67, 2.67, 2.73, 3.07, 3.14, 3.19, 3.19, 3.38, 3.38]}, "next_atom_beyond_those_A": 4.15, "Voronoi_volume_A3": 16.3}, "nearest_atom_to_that_site_now_A": 2.27, "As_to_that_A": 2.84, "over_the_lowest_form_eV": {"r²SCAN": 0.98}}, {"form": "H", "As": {"height_A": 2.08, "neighbours_A": {"Mo": [2.49, 2.58, 2.61, 2.66, 2.67, 2.75, 2.95, 3.04, 3.06]}, "next_atom_beyond_those_A": 3.22, "Voronoi_volume_A3": 16.2, "from_the_nearest_Mo_site_A": 0.16, "Bader_charge_e": -0.86}, "emptiest_Mo_site_before_it_was_emptied": {"height_A": 1.47, "neighbours_A": {"Mo": [2.63, 2.64, 2.67, 2.67, 2.68, 2.68, 2.73, 2.85, 3.07, 3.17, 3.17, 3.29, 3.29]}, "next_atom_beyond_those_A": 4.32, "Voronoi_volume_A3": 15.7}, "nearest_atom_to_that_site_now_A": 2.3, "As_to_that_A": 4.48, "over_the_lowest_form_eV": {"r²SCAN": 1.44}}], "lowest_form_over_the_lowest_state_of_As_here_eV": {"r²SCAN": 1.55, "PBEsol": 1.54, "RPBE": 1.47}, "main_hops": [{"hop": 1, "between_forms": ["D", "C"], "atoms_that_move_A": [["As", 2.37]], "As_at_the_top": {"height_A": 0.79, "neighbours_A": {"Mo": [2.4, 2.45, 2.55, 2.72, 2.77]}, "next_atom_beyond_those_A": 3.08, "Voronoi_volume_A3": 17.6, "Bader_charge_e": -0.85}, "top_over_its_two_ends_eV": {"r²SCAN": [0.42, 0.51]}, "top_over_the_lowest_form_eV": {"r²SCAN": 0.68}}, {"hop": 2, "between_forms": ["one that isn't listed", "one that isn't listed"], "atoms_that_move_A": [["Mo", 2.3], ["Mo", 1.05]], "Mo_at_the_top": {"height_A": 0.83, "neighbours_A": {"Mo": [2.38, 2.47, 2.6, 2.76, 2.79, 3.0]}, "next_atom_beyond_those_A": 3.14, "Voronoi_volume_A3": 17.6, "Bader_charge_e": -0.09}, "top_over_the_lowest_form_eV": {"r²SCAN": 1.18}}, {"hop": 3, "between_forms": ["D", "G"], "atoms_that_move_A": [["Mo", 2.2]], "Mo_at_the_top": {"height_A": 0.57, "neighbours_A": {"As": [2.47], "Mo": [2.51, 2.59, 2.75, 2.8]}, "next_atom_beyond_those_A": 3.09, "Voronoi_volume_A3": 18.6, "Bader_charge_e": 0.11}, "top_over_its_two_ends_eV": {"r²SCAN": [1.01, 0.29]}, "top_over_the_lowest_form_eV": {"r²SCAN": 1.27}}, {"hop": 4, "between_forms": ["E", "F"], "atoms_that_move_A": [["Mo", 2.43], ["As", 1.73]], "As_at_the_top": {"height_A": 1.67, "neighbours_A": {"Mo": [2.52, 2.62, 2.77, 2.8, 2.87, 2.87, 2.9, 3.05]}, "next_atom_beyond_those_A": 3.32, "Voronoi_volume_A3": 18.3, "Bader_charge_e": -0.78}, "top_over_its_two_ends_eV": {"r²SCAN": [1.47, 0.99]}, "top_over_the_lowest_form_eV": {"r²SCAN": 1.95}}, {"hop": 5, "between_forms": ["one that isn't listed", "H"], "atoms_that_move_A": [["Mo", 2.2], ["Mo", 1.15]], "Mo_at_the_top": {"height_A": 1.51, "neighbours_A": {"Mo": [2.65, 2.67, 2.68, 2.73, 2.81, 2.9, 2.9, 3.06, 3.06, 3.19]}, "next_atom_beyond_those_A": 3.59, "Voronoi_volume_A3": 18.2, "Bader_charge_e": 0.08}, "top_over_the_lowest_form_eV": {"r²SCAN": 2.02}}, {"hop": 6, "between_forms": ["F", "H"], "atoms_that_move_A": [["Mo", 2.21]], "Mo_at_the_top": {"height_A": 0.85, "neighbours_A": {"Mo": [2.4, 2.49, 2.61, 2.72, 2.84, 3.0]}, "next_atom_beyond_those_A": 3.12, "Voronoi_volume_A3": 17.7, "Bader_charge_e": -0.1}, "top_over_its_two_ends_eV": {"r²SCAN": [1.15, 0.67]}, "top_over_the_lowest_form_eV": {"r²SCAN": 2.11}}], "lowest_route_along_[1-10]": {"hops_in_a_repeat": 12, "repeat_A": {"[1-10]": 4.46, "[22-1]": 0.0}, "highest_hop": 3, "migration_barrier_eV": {"r²SCAN": 1.27, "PBEsol": 1.22, "RPBE": 1.15}}, "lowest_route_along_[22-1]": {"hops_in_a_repeat": 16, "repeat_A": {"[1-10]": 2.23, "[22-1]": 4.73}, "highest_hop": 6, "migration_barrier_eV": {"r²SCAN": 2.11, "PBEsol": 1.97, "RPBE": 1.88}}}, {"defect": "As as an interstitial, or on a site beside an interstitial Mo atom", "searched": {"PET-MAD": {"starts": 202, "forms": 97, "paths": 1087}, "r²SCAN": {"forms": 15, "paths": 11, "further_tops_looked_at": 115}}, "forms": [{"form": "A", "As": {"height_A": 0.09, "neighbours_A": {"Mo": [2.48, 2.48, 2.49, 2.5, 2.5, 2.54, 2.66]}, "next_atom_beyond_those_A": 3.14, "Voronoi_volume_A3": 14.8, "from_the_nearest_Mo_site_A": 1.58, "Bader_charge_e": -0.92}, "host_atoms_well_off_their_sites": 1, "over_the_lowest_form_eV": {"r²SCAN": 0.0}}, {"form": "B", "As": {"height_A": 0.1, "neighbours_A": {"Mo": [2.48, 2.48, 2.49, 2.5, 2.51, 2.54, 2.65]}, "next_atom_beyond_those_A": 3.15, "Voronoi_volume_A3": 14.8, "from_the_nearest_Mo_site_A": 1.57, "Bader_charge_e": -0.91}, "host_atoms_well_off_their_sites": 1, "over_the_lowest_form_eV": {"r²SCAN": 0.02}}, {"form": "C", "As": {"height_A": 0.1, "neighbours_A": {"Mo": [2.48, 2.48, 2.49, 2.5, 2.51, 2.53, 2.66]}, "next_atom_beyond_those_A": 3.15, "Voronoi_volume_A3": 14.8, "from_the_nearest_Mo_site_A": 1.58, "Bader_charge_e": -0.91}, "host_atoms_well_off_their_sites": 1, "over_the_lowest_form_eV": {"r²SCAN": 0.02}}, {"form": "D", "As": {"height_A": 0.09, "neighbours_A": {"Mo": [2.48, 2.48, 2.49, 2.5, 2.51, 2.53, 2.65]}, "next_atom_beyond_those_A": 3.15, "Voronoi_volume_A3": 14.8, "from_the_nearest_Mo_site_A": 1.58, "Bader_charge_e": -0.91}, "host_atoms_well_off_their_sites": 1, "over_the_lowest_form_eV": {"r²SCAN": 0.02}}, {"form": "E", "As": {"height_A": 1.37, "neighbours_A": {"Mo": [2.31, 2.38, 2.53, 2.56, 2.62, 2.67, 2.71, 2.97, 3.03]}, "next_atom_beyond_those_A": 3.42, "Voronoi_volume_A3": 14.5, "from_the_nearest_Mo_site_A": 1.08, "Bader_charge_e": -0.89}, "Mo_atom_farthest_off_a_site": {"height_A": 0.91, "neighbours_A": {"As": [2.31], "Mo": [2.56, 2.57, 2.59, 2.65, 2.8, 2.9]}, "next_atom_beyond_those_A": 3.09, "Voronoi_volume_A3": 15.6, "from_the_nearest_Mo_site_A": 1.24}, "As_to_that_A": 2.31, "host_atoms_well_off_their_sites": 1, "over_the_lowest_form_eV": {"r²SCAN": 1.08}}, {"form": "F", "As": {"height_A": 1.5, "neighbours_A": {"Mo": [2.6, 2.64, 2.67, 2.71, 2.72, 2.75, 2.75, 2.88, 3.01, 3.1, 3.15]}, "next_atom_beyond_those_A": 3.71, "Voronoi_volume_A3": 16.5, "from_the_nearest_Mo_site_A": 0.15, "Bader_charge_e": -0.9}, "Mo_atom_farthest_off_a_site": {"height_A": 0.68, "neighbours_A": {"Mo": [2.36, 2.47, 2.56, 2.69, 2.7, 2.89, 2.93, 2.96, 2.98, 3.11, 3.12]}, "next_atom_beyond_those_A": 3.68, "Voronoi_volume_A3": 15.3, "from_the_nearest_Mo_site_A": 1.53}, "As_to_that_A": 4.03, "host_atoms_well_off_their_sites": 3, "over_the_lowest_form_eV": {"r²SCAN": 1.49}}, {"form": "G", "As": {"height_A": 1.51, "neighbours_A": {"Mo": [2.6, 2.63, 2.63, 2.75, 2.75, 2.75, 2.77, 2.96, 2.96, 3.02, 3.05]}, "next_atom_beyond_those_A": 3.66, "Voronoi_volume_A3": 16.2, "from_the_nearest_Mo_site_A": 0.12, "Bader_charge_e": -0.9}, "Mo_atom_farthest_off_a_site": {"height_A": 0.66, "neighbours_A": {"Mo": [2.35, 2.47, 2.54, 2.66, 2.66, 2.85, 2.95, 2.95, 2.95]}, "next_atom_beyond_those_A": 3.15, "Voronoi_volume_A3": 15.2, "from_the_nearest_Mo_site_A": 1.57}, "As_to_that_A": 4.76, "host_atoms_well_off_their_sites": 2, "over_the_lowest_form_eV": {"r²SCAN": 1.73}}, {"form": "H", "As": {"height_A": 1.49, "neighbours_A": {"Mo": [2.63, 2.66, 2.66, 2.71, 2.73, 2.73, 2.76, 2.92, 2.92, 2.98, 3.14]}, "next_atom_beyond_those_A": 3.76, "Voronoi_volume_A3": 16.2, "from_the_nearest_Mo_site_A": 0.19, "Bader_charge_e": -0.94}, "Mo_atom_farthest_off_a_site": {"height_A": 0.94, "neighbours_A": {"Mo": [2.27, 2.49, 2.58, 2.58, 2.68, 2.71, 2.84]}, "next_atom_beyond_those_A": 3.1, "Voronoi_volume_A3": 15.3, "from_the_nearest_Mo_site_A": 1.25}, "As_to_that_A": 5.61, "host_atoms_well_off_their_sites": 2, "over_the_lowest_form_eV": {"r²SCAN": 2.24}}], "lowest_form_over_the_lowest_state_of_As_here_eV": {"r²SCAN": 0.64, "PBEsol": 0.65, "RPBE": 0.52}, "main_hops": [{"hop": 1, "between_forms": ["D", "E"], "atoms_that_move_A": [["As", 1.97], ["Mo", 1.37]], "As_at_the_top": {"height_A": 0.93, "neighbours_A": {"Mo": [2.3, 2.34, 2.53, 2.59, 2.6, 2.75]}, "next_atom_beyond_those_A": 3.01, "Voronoi_volume_A3": 15.1, "Bader_charge_e": -0.81}, "top_over_its_two_ends_eV": {"r²SCAN": [1.36, 0.31]}, "top_over_the_lowest_form_eV": {"r²SCAN": 1.38}}, {"hop": 2, "between_forms": ["B", "F"], "atoms_that_move_A": [["Mo", 4.05], ["As", 2.48], ["Mo", 1.23], ["Mo", 0.95]], "As_at_the_top": {"height_A": 1.56, "neighbours_A": {"Mo": [2.55, 2.58, 2.68, 2.69, 2.69, 2.71, 2.74, 2.79, 2.95, 3.18]}, "next_atom_beyond_those_A": 3.54, "Voronoi_volume_A3": 15.9, "Bader_charge_e": -0.91}, "top_over_its_two_ends_eV": {"r²SCAN": [2.11, 0.63]}, "top_over_the_lowest_form_eV": {"r²SCAN": 2.12}}, {"hop": 3, "between_forms": ["H", "G"], "atoms_that_move_A": [["Mo", 1.39], ["Mo", 1.34]], "Mo_at_the_top": {"height_A": 1.22, "neighbours_A": {"Mo": [2.38, 2.62, 2.68, 2.7, 2.7, 2.8, 2.8, 3.04, 3.04]}, "next_atom_beyond_those_A": 3.16, "Voronoi_volume_A3": 16.0, "Bader_charge_e": -0.11}, "top_over_its_two_ends_eV": {"r²SCAN": [0.36, 0.87]}, "top_over_the_lowest_form_eV": {"r²SCAN": 2.6}}], "lowest_route_along_[1-10]": {"hops_in_a_repeat": 3, "repeat_A": {"[1-10]": 4.46, "[22-1]": 0.0}, "highest_hop": 1, "migration_barrier_eV": {"r²SCAN": 1.38, "PBEsol": 1.35, "RPBE": 1.31}}, "lowest_route_along_[22-1]": {"hops_in_a_repeat": 9, "repeat_A": {"[1-10]": 2.23, "[22-1]": 4.73}, "highest_hop": 3, "migration_barrier_eV": {"r²SCAN": 2.6, "PBEsol": 2.54, "RPBE": 2.51}}}], "result": {"in the perfect crystal": {"carried_in_r²SCAN_by": "As in place of Mo, with one Mo vacancy", "activation_energy_eV": {"r²SCAN": 4.08, "PBEsol": 3.93, "RPBE": 3.65}}, "along [1-10]": {"carried_in_r²SCAN_by": "As as an interstitial, or on a site beside an interstitial Mo atom", "activation_energy_eV": {"r²SCAN": 2.03, "PBEsol": 2.0, "RPBE": 1.83}}, "along [22-1]": {"carried_in_r²SCAN_by": "As as an interstitial, or on a site beside an interstitial Mo atom", "activation_energy_eV": {"r²SCAN": 3.24, "PBEsol": 3.19, "RPBE": 3.03}}, "segregation_energy_eV_negative_if_bound": {"r²SCAN": -1.6, "PBEsol": -1.45, "RPBE": -1.41}, "easiest_top_over_the_lowest_state_in_the_perfect_crystal_eV": {"r²SCAN": 0.43, "PBEsol": 0.54, "RPBE": 0.42}, "easiest_direction_less_the_perfect_crystal_eV": {"r²SCAN": -2.05, "PBEsol": -1.93, "RPBE": -1.82}, "agreement": "The methods agree on the sign. In r²SCAN, PBEsol and RPBE the activation energy is lower along the boundary. They span 0.23 eV, or 11% of the largest.", "with_the_segregation_energy_counted": {"about": "That difference plus the segregation energy is the change in the activation energy of the flux of As, while it's dilute and in equilibrium with the perfect crystal. A strongly bound one soon fills its sites, and then gains less.", "easiest_direction_less_the_perfect_crystal_eV": {"r²SCAN": -3.65, "PBEsol": -3.39, "RPBE": -3.23}, "agreement": "The methods agree on the sign. In r²SCAN, PBEsol and RPBE that flux has a lower activation energy along the boundary. They span 0.42 eV, or 12% of the largest."}, "log10_rates": {"about": "The common logarithm of (kT/h) exp(−E/kT), per second, with that activation energy as E. The prefactor is assumed, and entropies and correlation are left out, so it may be off by a few powers of ten.", "at_100_C": {"easiest direction": {"r²SCAN": -14.5, "PBEsol": -14.1, "RPBE": -11.8, "spread": 2.7}, "perfect crystal": {"r²SCAN": -42.2, "PBEsol": -40.2, "RPBE": -36.4, "spread": 5.8}}, "at_400_C": {"easiest direction": {"r²SCAN": -2.1, "PBEsol": -1.8, "RPBE": -0.6, "spread": 1.5}, "perfect crystal": {"r²SCAN": -17.4, "PBEsol": -16.3, "RPBE": -14.2, "spread": 3.2}}}}, "structures": {"of": "As as an interstitial, or on a site beside an interstitial Mo atom, at the boundary, relaxed in r²SCAN", "cell_A": [[8.9117, 0.0, 0.0], [0.0, 9.4523, 0.0], [0.0, 0.0, 27.2938]], "boundary_at_z_A": 13.65, "symbols": "Mo Mo Mo Mo Mo Mo Mo Mo Mo Mo Mo Mo Mo Mo Mo Mo Mo Mo Mo Mo Mo Mo Mo Mo Mo Mo Mo Mo Mo Mo Mo Mo Mo Mo Mo Mo Mo Mo Mo Mo Mo Mo Mo Mo Mo Mo Mo Mo Mo Mo Mo Mo Mo Mo Mo Mo Mo Mo Mo Mo Mo Mo Mo Mo Mo Mo Mo Mo Mo Mo Mo Mo Mo Mo Mo Mo Mo Mo Mo Mo Mo Mo Mo Mo Mo Mo Mo Mo Mo Mo Mo Mo Mo Mo Mo Mo Mo Mo Mo Mo Mo Mo Mo Mo Mo Mo Mo Mo Mo Mo Mo Mo Mo Mo Mo Mo Mo Mo Mo Mo Mo Mo Mo Mo Mo Mo Mo Mo Mo Mo Mo Mo Mo Mo Mo Mo Mo Mo Mo Mo Mo Mo Mo Mo As", "lowest_form_A": [[1.11, 3.7, 0.08], [1.11, 1.07, 0.3], [-1.11, 3.19, 1.47], [3.34, 0.53, 25.36], [-1.11, 3.08, 26.03], [5.57, 3.7, 0.08], [5.57, 1.07, 0.3], [3.34, 3.19, 1.47], [7.8, 0.53, 25.36], [3.34, 3.08, 26.03], [3.34, 8.43, 0.08], [3.34, 5.8, 0.3], [1.11, 7.92, 1.47], [5.57, 5.26, 25.36], [1.11, 7.8, 26.03], [7.8, 8.43, 0.08], [7.8, 5.8, 0.3], [5.57, 7.92, 1.47], [10.03, 5.26, 25.36], [5.57, 7.8, 26.03], [3.34, 0.62, 2.08], [1.12, 2.65, 2.85], [1.12, 0.05, 3.54], [3.34, 2.12, 4.33], [1.12, 4.24, 5.02], [1.12, 1.61, 5.79], [-1.11, 3.72, 6.49], [3.34, 1.07, 7.29], [1.12, 3.19, 7.98], [1.12, 0.56, 8.76], [-1.11, 2.65, 9.44], [3.34, -0.0, 10.23], [1.12, 2.13, 10.95], [-1.16, 4.2, 11.52], [3.36, 1.57, 12.34], [1.08, 1.1, 13.72], [2.04, 3.68, 13.73], [3.35, 1.52, 15.15], [-1.17, 4.16, 15.96], [1.11, 2.08, 16.53], [1.12, 4.68, 17.26], [-1.12, 2.58, 18.06], [1.11, 0.48, 18.71], [1.11, 3.1, 19.5], [3.33, 0.99, 20.21], [-1.12, 3.64, 21.01], [1.11, 1.52, 21.7], [1.11, 4.14, 22.45], [3.34, 2.02, 23.17], [-1.11, 4.68, 23.96], [1.11, 2.56, 24.66], [7.8, 0.62, 2.08], [5.57, 2.66, 2.85], [5.57, 0.05, 3.54], [7.8, 2.12, 4.33], [5.57, 4.24, 5.02], [5.57, 1.61, 5.78], [3.34, 3.72, 6.5], [7.8, 1.07, 7.28], [5.57, 3.18, 7.97], [5.56, 0.55, 8.73], [3.35, 2.66, 9.45], [7.8, -0.02, 10.2], [5.56, 2.12, 10.92], [3.43, 4.21, 11.62], [7.7, 1.46, 12.28], [5.53, 0.98, 13.72], [5.38, 3.61, 13.84], [7.7, 1.45, 15.2], [3.41, 4.16, 15.86], [5.54, 2.06, 16.56], [5.56, 4.68, 17.27], [3.34, 2.59, 18.05], [5.56, 0.47, 18.74], [5.56, 3.1, 19.51], [7.8, 0.99, 20.21], [3.34, 3.63, 21.0], [5.57, 1.52, 21.7], [5.57, 4.14, 22.45], [7.8, 2.02, 23.17], [3.34, 4.68, 23.95], [5.57, 2.56, 24.66], [5.57, 5.35, 2.07], [3.34, 7.38, 2.84], [3.34, 4.78, 3.54], [5.57, 6.85, 4.32], [3.34, 8.97, 5.03], [3.34, 6.34, 5.78], [1.12, 8.44, 6.5], [5.57, 5.8, 7.28], [3.34, 7.91, 8.0], [3.34, 5.29, 8.72], [1.12, 7.4, 9.46], [5.58, 4.76, 10.22], [3.35, 6.88, 10.96], [1.12, 8.91, 11.74], [5.64, 6.37, 12.36], [3.41, 5.87, 13.74], [3.31, 8.44, 13.96], [5.62, 6.31, 15.14], [1.1, 8.84, 15.72], [3.34, 6.81, 16.55], [3.33, 9.39, 17.24], [1.11, 7.32, 18.03], [3.33, 5.21, 18.77], [3.33, 7.83, 19.49], [5.56, 5.72, 20.21], [1.11, 8.36, 21.0], [3.34, 6.25, 21.71], [3.34, 8.87, 22.45], [5.57, 6.75, 23.17], [1.11, 9.41, 23.95], [3.34, 7.28, 24.66], [10.03, 5.35, 2.07], [7.8, 7.38, 2.84], [7.8, 4.78, 3.54], [10.03, 6.85, 4.33], [7.8, 8.97, 5.02], [7.8, 6.34, 5.78], [5.57, 8.44, 6.5], [10.03, 5.8, 7.29], [7.81, 7.91, 7.98], [7.8, 5.29, 8.71], [5.58, 7.4, 9.46], [10.04, 4.75, 10.24], [7.82, 6.88, 10.96], [5.56, 8.87, 11.66], [10.05, 6.37, 12.36], [7.82, 5.74, 13.75], [7.79, 8.36, 13.96], [10.04, 6.3, 15.14], [5.56, 8.82, 15.8], [7.81, 6.8, 16.56], [7.79, 9.37, 17.26], [5.56, 7.32, 18.04], [7.8, 5.22, 18.78], [7.8, 7.83, 19.5], [10.03, 5.72, 20.21], [5.57, 8.36, 21.0], [7.8, 6.25, 21.72], [7.8, 8.87, 22.45], [10.02, 6.75, 23.16], [5.57, 9.41, 23.95], [7.8, 7.28, 24.67], [-0.41, 3.3, 13.73]], "top_of_the_easiest_route_A": [[1.11, 3.7, 0.08], [1.11, 1.07, 0.3], [-1.11, 3.19, 1.47], [3.34, 0.53, 25.36], [-1.11, 3.08, 26.03], [5.57, 3.7, 0.08], [5.57, 1.07, 0.3], [3.34, 3.19, 1.47], [7.8, 0.53, 25.36], [3.34, 3.08, 26.03], [3.34, 8.43, 0.08], [3.34, 5.8, 0.3], [1.11, 7.92, 1.47], [5.57, 5.26, 25.36], [1.11, 7.8, 26.03], [7.8, 8.43, 0.08], [7.8, 5.8, 0.3], [5.57, 7.92, 1.47], [10.03, 5.26, 25.36], [5.57, 7.8, 26.03], [3.36, 0.63, 2.07], [1.14, 2.66, 2.85], [1.15, 0.07, 3.54], [3.39, 2.14, 4.32], [1.17, 4.26, 5.03], [1.18, 1.64, 5.78], [-1.04, 3.75, 6.5], [3.43, 1.11, 7.27], [1.2, 3.21, 7.99], [1.22, 0.6, 8.72], [-1.02, 2.71, 9.46], [3.49, 0.07, 10.19], [1.23, 2.21, 10.96], [-1.03, 4.24, 11.72], [3.5, 1.64, 12.37], [1.19, 1.09, 13.72], [1.05, 3.7, 14.02], [3.31, 1.55, 15.11], [-1.19, 4.05, 15.71], [1.02, 2.04, 16.52], [1.02, 4.62, 17.23], [-1.2, 2.56, 18.02], [1.02, 0.45, 18.76], [1.03, 3.08, 19.49], [3.27, 0.97, 20.22], [-1.17, 3.61, 21.0], [1.06, 1.5, 21.71], [1.07, 4.13, 22.45], [3.3, 2.01, 23.17], [-1.13, 4.67, 23.95], [1.1, 2.55, 24.67], [7.82, 0.63, 2.07], [5.6, 2.66, 2.85], [5.61, 0.06, 3.54], [7.84, 2.14, 4.32], [5.62, 4.26, 5.03], [5.64, 1.63, 5.78], [3.41, 3.74, 6.5], [7.88, 1.11, 7.27], [5.66, 3.22, 8.0], [5.68, 0.6, 8.73], [3.45, 2.71, 9.47], [7.92, 0.08, 10.19], [5.69, 2.19, 10.97], [3.45, 4.19, 11.68], [7.9, 1.73, 12.36], [5.63, 0.92, 13.73], [5.58, 3.57, 13.89], [7.75, 1.47, 15.15], [3.25, 4.08, 15.76], [5.48, 2.05, 16.55], [5.48, 4.61, 17.25], [3.25, 2.57, 18.03], [5.48, 0.47, 18.8], [5.5, 3.07, 19.5], [7.73, 0.97, 20.21], [3.28, 3.61, 21.0], [5.52, 1.51, 21.72], [5.53, 4.13, 22.46], [7.76, 2.01, 23.17], [3.32, 4.67, 23.95], [5.56, 2.55, 24.67], [5.59, 5.35, 2.08], [3.37, 7.39, 2.84], [3.38, 4.79, 3.54], [5.62, 6.86, 4.33], [3.4, 8.99, 5.02], [3.41, 6.36, 5.78], [1.19, 8.47, 6.49], [5.65, 5.82, 7.29], [3.44, 7.94, 7.97], [3.44, 5.31, 8.74], [1.23, 7.42, 9.42], [5.66, 4.78, 10.26], [3.47, 6.88, 10.95], [1.44, 8.98, 11.55], [5.64, 6.39, 12.36], [3.36, 5.74, 13.72], [3.18, 8.35, 13.99], [5.42, 6.14, 15.21], [1.02, 8.83, 15.79], [3.22, 6.75, 16.56], [3.15, 9.38, 17.3], [1.02, 7.28, 18.04], [3.25, 5.16, 18.74], [3.25, 7.8, 19.52], [5.5, 5.68, 20.22], [1.05, 8.34, 21.01], [3.29, 6.22, 21.71], [3.3, 8.85, 22.46], [5.54, 6.74, 23.17], [1.09, 9.4, 23.95], [3.33, 7.28, 24.66], [10.05, 5.35, 2.07], [7.82, 7.39, 2.84], [7.83, 4.79, 3.54], [10.07, 6.86, 4.33], [7.85, 8.99, 5.02], [7.86, 6.36, 5.78], [5.65, 8.47, 6.49], [10.11, 5.82, 7.28], [7.89, 7.94, 7.97], [7.89, 5.3, 8.74], [5.68, 7.43, 9.44], [10.13, 4.76, 10.23], [7.93, 6.87, 10.89], [5.68, 8.94, 11.61], [10.14, 6.32, 12.33], [-1.11, 5.81, 13.74], [8.43, 8.55, 12.92], [9.99, 6.26, 15.12], [5.25, 8.89, 16.03], [7.7, 6.71, 16.63], [7.71, 9.36, 17.29], [5.45, 7.27, 18.1], [7.72, 5.16, 18.74], [7.72, 7.8, 19.52], [9.96, 5.69, 20.21], [5.51, 8.34, 21.02], [7.75, 6.22, 21.7], [7.76, 8.86, 22.46], [9.99, 6.74, 23.17], [5.55, 9.4, 23.96], [7.79, 7.28, 24.66], [6.91, 8.09, 14.58]]}, "run_times": ["search for forms and paths on the learned potential PET-MAD, 32 runs (127 to 145 atoms): 1 to 3,460 s each on 8 vCPUs (AMD EPYC 9755).", "search for forms and paths on the learned potential PET-MAD, 3 runs (143 to 145 atoms): 69 to 8,255 s each on 16 vCPUs (AMD EPYC 9755).", "force constants on the learned potential PET-MAD, from which DFT's optimiser starts, 24 runs (143 to 145 atoms): 48 to 250 s each on 8 vCPUs (AMD EPYC 9755).", "r²SCAN relaxations of forms, paths and saddles in the DFT code, 34 runs (143 to 145 atoms): 26 to 328 s each on one H100.", "r²SCAN single point, with a search for lower electronic states, in the DFT code, 32 runs (127 to 145 atoms): 34 to 94 s each on one H100.", "PBEsol stresses of the perfect crystal, for its lattice, in the DFT code (1 atoms): 5 s on 16 vCPUs (AMD EPYC).", "PBEsol single point, with a search for lower electronic states, in the DFT code, 12 runs (127 to 145 atoms): 21 to 29 s each on one H100.", "RPBE stresses of the perfect crystal, for its lattice, in the DFT code (1 atoms): 4 s on 16 vCPUs (AMD EPYC).", "RPBE single point, with a search for lower electronic states, in the DFT code, 12 runs (127 to 145 atoms): 16 to 34 s each on one H100.", "r²SCAN single point, with a search for lower electronic states, in the DFT code (144 atoms): 53 s on one H200.", "PBEsol single point, with a search for lower electronic states, in the DFT code (144 atoms): 33 s on one H200.", "RPBE single point, with a search for lower electronic states, in the DFT code (144 atoms): 27 s on one H200.", "r²SCAN relaxations of forms, paths and saddles in the DFT code, 5 runs (127 to 128 atoms): 483 to 1,079 s each on 8 vCPUs (AMD EPYC 9755).", "r²SCAN single point, with a search for lower electronic states, in the DFT code (128 atoms): 265 s on 16 vCPUs (AMD EPYC).", "PBEsol single point, with a search for lower electronic states, in the DFT code (128 atoms): 143 s on 16 vCPUs (AMD EPYC).", "RPBE single point, with a search for lower electronic states, in the DFT code (128 atoms): 108 s on 16 vCPUs (AMD EPYC)."]}